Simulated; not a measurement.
{"formula": "Yb2Cu2O5", "space_group": "Pna2_1", "property": "effective masses", "method": {"name": "r²SCAN without spin–orbit coupling or phonons, as the bare bands' conductivity masses, averaged over each edge's carriers at 300 K", "program": "The DFT code and BoltzTraP2 26.3.1"}, "notes": ["A carrier's mass is the harmonic mean over directions.", "The distance to the next band is the least at one k-point, among the states within 0.1 eV of the edge.", "A density-of-states mass is that of one band with both spins which would hold as many carriers.", "Spin–orbit coupling on its heavy atoms can change the masses markedly.", "The moments are held in their order, which a real crystal may have lost at 300 K. Another order, even of nearly the same energy, can halve or double a heavy mass.", "Values are capped at 50 mₑ. A heavier mass is only rough, and the interpolation's noise can make it far too light.", "Coordinates of k are in the reciprocal axes of the conventional cell.", "The remaining notes are on the crystal's structure and ground state.", "r²SCAN binds trivalent Yb too weakly, by about 0.6 eV for each Yb atom beyond its usual error, and divalent YbCl₂ by 0.4, in our tests against measurement. It also puts Yb's filled 4f levels too high, which narrows the gap of a compound of divalent Yb or closes it. r²SCAN binds monovalent Cu in oxides too weakly against divalent Cu and the metal, by about 0.1 eV for each Cu atom in our test against measurement. So it makes Cu₂O unstable against CuO and Cu, though the real one is stable.", "Beside the open 4f shell of trivalent Ce, Eu or Yb, the gap in r²SCAN usually opens at the 4f levels, and was 4 to 8 times too narrow in our tests on five oxides.", "r²SCAN can choose the wrong magnetic order, or give one to a crystal that really has none."], "caution": "Some of these results are doubtful; see the notes after them.", "values": {"electron_mass_mₑ": 23, "electron_masses_by_direction_mₑ": {"along b": 11, "along c": 40, "along a": "over 50"}, "electron_density_of_states_mass_mₑ": 12, "effective_density_of_conduction_states_at_300_K_per_cm3": 1.1e+21, "conduction_bottom_at": "zone-boundary point k = (0, 0.5, 0.5)", "distance_to_the_next_conduction_band_of_its_spin_eV": 0.0, "distance_to_the_conduction_bottom_of_the_other_spin_eV": 0.86, "hole_mass_mₑ": 6.4, "hole_masses_by_direction_mₑ": {"along c": 5.1, "along a": 7.3, "along b": 7.5}, "hole_density_of_states_mass_mₑ": 4.7, "effective_density_of_valence_states_at_300_K_per_cm3": 2.6e+20, "valence_top_at": "near k = (0, 0.24, 0)", "distance_to_the_next_valence_band_of_its_spin_eV": 0.0, "distance_to_the_valence_top_of_the_other_spin_eV": 0.51}, "structure": {"cell": {"a": 10.724, "b": 3.441, "c": 12.279}, "sites": [["Yb", "4a", 0.0424, 0.2187, 0], ["Yb", "4a", 0.2078, 0.219, 0.3304], ["Cu", "4a", 0.011, 0.3429, 0.717], ["Cu", "4a", 0.2385, 0.1521, 0.6139], ["O", "4a", 0.073, 0.28, 0.5662], ["O", "4a", 0.0768, 0.726, 0.3558], ["O", "4a", 0.1247, 0.3326, 0.1653], ["O", "4a", 0.1734, 0.7203, 0.9751], ["O", "4a", 0.1764, 0.2148, 0.7651]], "relaxed_in": "r²SCAN", "starting_structure": "a measured one from the Crystallography Open Database"}, "ground_state": {"method": "r²SCAN", "program": "dft", "energy_above_hull_meV_per_atom": 29, "magnetic_order": "ferrimagnetic"}, "notes_on_the_results": {"notes": ["Electrons, whose edge lies at the zone-boundary point k = (0, 0.5, 0.5): 10.8 mₑ along b, 40.1 along c and 64 along a, with a harmonic mean of 22.5. Their density-of-states mass, that of one band with both spins which would hold as many carriers as all their valleys do, is 12.2 mₑ. Two bands of one spin meet at the edge, to within 5 meV. The other spin's edge lies about 0.86 eV higher.", "HSE06 puts the conduction bottom at zone-boundary point k = (0.5, 0, 0), so the electrons' masses may differ from these.", "HSE06 puts the valence top at zone-boundary point k = (0.5, 0, 0), so the holes' masses may differ from these.", "The gap of these bands, 0.36 eV, is well under HSE06's, 3.46, but HSE06 can overstate the gaps of such compounds, so either may be the nearer.", "The real crystal may be a metal, without these band edges.", "The remaining notes are on the crystal's structure and ground state.", "The ground state's band edges weren't searched for again with spin–orbit coupling, so its gap with that may be too wide."], "on_the_method": {"known_error": "We have no test on magnets or on bands as narrow as its electrons' and holes', whose masses depend strongly on the functional, and whose real carriers often hop as small polarons."}}, "run_times": {"this_property": ["r²SCAN single point with band energies, 11 runs (36 atoms, 108 k-points, spin-polarised): from 45 s (bands at 1 k-point) to 5.4 min (bands at 108 k-points) on 16 vCPUs, summing to 37 min.", "BoltzTraP2, band interpolation and Boltzmann transport (36 atoms, 20 bands, 277 irreducible k-points): 9 s on 4 vCPUs (Intel Xeon).", "Together these used 9.9 vCPU-hours."]}}